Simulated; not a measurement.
{"title": "HF breaking the Si–N back bond (to *NH) of (*N)₂(*NH)SiF, with a neighbouring group of the surface as the proton's relay, on amorphous Si₃N₄ with 4.3 NH₂ and 4.3 NH per nm², at site 2", "sort": "cleavage of a back bond", "process": "chemical etching, by neutral molecules or atoms in a vacuum, with no ions, light or solvent", "equation": "(*N)₂(*NH)SiF + HF(g) → (*N)₂SiF₂ + *NH₂", "notation": "A star marks an atom that is bound to the rest of the solid, a dot a dangling bond, and (g) one molecule or atom in the gas.", "surface": "amorphous Si₃N₄ with 4.3 NH₂ and 4.3 NH per nm². On the reacting Si atom, F took the place of NH₂. The values are those of this slab's site 2 alone, and a glass's other sites can differ widely, even with the same formula.", "molecules": ["HF, hydrogen fluoride"], "series": [{"series": "A molecule breaks one of a surface atom's bonds (the etchant: HF; the surface: amorphous Si₃N₄ with 4.3 NH₂ and 4.3 NH per nm²; the site: 2; the bond: to *NH (a back bond); the atom's end groups: F; the atom's bonds to the solid: 3)", "what_changes": "the proton's relay", "here": "a group of the surface"}, {"series": "A molecule breaks one of a surface atom's bonds (the etchant: HF; the proton's relay: a group of the surface; the surface: amorphous Si₃N₄ with 4.3 NH₂ and 4.3 NH per nm²; the site: 2; the atom's end groups: F; the atom's bonds to the solid: 3; the kind of bond: one to the solid)", "what_changes": "the bond", "here": "to *NH (a back bond)"}, {"series": "A molecule breaks one of a surface atom's bonds (the etchant: HF; the proton's relay: a group of the surface; the surface: amorphous Si₃N₄ with 4.3 NH₂ and 4.3 NH per nm²; the site: 2; the bond: to *NH (a back bond); the atom's bonds to the solid: 3)", "what_changes": "the atom's end groups", "here": "F"}, {"series": "A molecule breaks one of a surface atom's bonds (the etchant: HF; the proton's relay: a group of the surface; the atom's end groups: F; the atom's bonds to the solid: 3; the kind of bond: one to the solid)", "what_changes": "the surface and its site, and where an atom has unlike bonds the one that breaks", "here": "amorphous Si₃N₄ with 4.3 NH₂ and 4.3 NH per nm²; site 2; (*N)₂(*NH)SiF; bond to *NH (a back bond)"}, {"series": "A molecule breaks one of a surface atom's bonds (the etchant: HF; the proton's relay: a group of the surface; the surface: amorphous Si₃N₄ with 4.3 NH₂ and 4.3 NH per nm²; the site: 2; the atom's end groups at first: F; the kind of bond: one to the solid; the earlier steps' gas: HF)", "what_changes": "the number of earlier steps on that atom, and where an atom has unlike bonds the one that breaks", "here": "0, (*N)₂(*NH)SiF, bond to *NH (a back bond)"}], "method": {"slab": "The slab was cut from a glass that learned NEP potentials quenched from the melt, and that r²SCAN+rVV10 relaxed to zero stress. Its lower part is held, and the cut bonds there are capped with H. The learned PET-MAD-S 1.6 annealed both the glass and the slab's top, and r²SCAN+rVV10 then chose among several forms. For this record DFT relaxed all but the 39 held atoms of the slab's 103 (Si₃₁N₄₅H₂₆F), in a periodic cell of 10.73 by 10.87 Å at 87° (1.16 nm²) that is 22.5 Å high. The cell's sides and the held atoms' places were set beforehand, with our DFT code, another plane-wave PAW code.", "dft": "Plane-wave PAW DFT in VASP 6.6.1, with a cutoff of 500 eV, the Γ point alone, Gaussian smearing of 0.01 eV and a dipole correction. Each gas is one molecule in a box, at the same cutoff. The PAW datasets are VASP's F_GW_new, H_GW, N_GW_new and Si, whose projectors are applied in real space on slabs. Structures were converged on r²SCAN+rVV10's own forces, to 0.03 eV/Å unless a doubt says otherwise, by our optimiser, in which a learned potential only chooses the next point. Each energy is then a single point from a fresh start, with its total moment held at a whole number. Where a closed shell on a slab had orbitals that polarise easily, or a narrow gap, a start with opposed moments was tried too, and a triplet if that won, if the gap was narrow or, in r²SCAN+rVV10, if one atom had filled and empty levels close together. A molecule with a small gap was tried at other total moments. Other methods began from r²SCAN+rVV10's moments, and on a slab kept an open shell's total. The lowest state is given, and that search can miss a lower one. The values in HSE06-D3(BJ), rev-vdW-DF2 and RPBE are such single points on r²SCAN+rVV10's structures, and not those methods' own minima or saddles. RPBE has no dispersion term, so can put a state that dispersion binds, as it does a large adsorbed molecule, far too high. Short launches in RPBE start each run, seed its spins, and print the charges of r²SCAN+rVV10's orbitals, which they then hold still. Their energies and forces, of which VASP can warn, aren't used. HSE06's exact exchange is on VASP's coarser grid (PRECFOCK = Fast), which by an estimate puts about 1% of such cases off by 0.02 to 0.05 eV, or over 10% of a small value.", "search": "Paths were searched with the potential PET-MAD (PET-MAD-S 1.6, learned from r²SCAN without spin), with D3(BJ) added. From 2 choices of reacting atoms it relaxed 157 poses with the bonds half made, tried to climb from 10 of them to saddles, and drove the bonds from 42 other starts, and found 3 paths, repeats included. 3 of the lowest paths were then tried in DFT. The record gives one that runs downhill from the gas if there is one, and otherwise the lowest, preferring those without side reactions. Each saddle has a negative curvature in DFT, and was followed down on both sides. A lower path, or another reaction altogether, may exist. Any barrier between the gas and the path's start wasn't searched for in DFT. Beside those counts, a second search from 25 new starts, with another learned potential, offered DFT no further path. The lowest product was also sought by a second search, from new starts. Paths were only sought at the bonds that have a relay nearby, but products at any of the site's like bonds. Adsorbed forms were then sought again, by 113 relaxations on PET-MAD, this time also keeping those in which a proton passes to a base. Some began on the nearby NH₂ groups, which was only tried for hydrogen halides. DFT relaxed 1 of the new forms.", "zero_point_terms": "They are harmonic, from the vibrations of 13 atoms at and around the reacting bonds, with all the others held. DFT's are from central differences of 0.03 Å, which soften the turning of an X–H, so that a free H₂'s or HF's reads up to about 200i cm⁻¹. "}, "known_errors": ["Where 17 saddles from the same search were set against experiments, mostly for small molecules on silicon and metals, r²SCAN+rVV10's energy from the gas was off by 0.38 eV on average (70% of their mean size), and too low in 16. Against seven measured activation energies of eliminations from silanes, halodisilanes and germanes in the gas, r²SCAN+rVV10 with zero-point terms was off by 0.18 eV on average (8%), and missed our mark on the changes between like reactions (0.28 eV off, or about 100% of their mean size). On those molecules ωB97M-V (7%) and CCSD(T) (5%) met our marks. The highest step of one atom's removal didn't predict the measured activation energies of eight whole etches of Si and SiO₂, and missed our mark. Three of those, all by halogens or their atoms, had a stage for which no path to a stable product was found, and the other five were off by 0.8 eV on average (about 80%). These checks, and any counts of repeated searches, are from calculations in our DFT code, another code. The quickest 26 of 28 steps that were searched afresh in both codes had the same sort of outcome, though in one a search found only a part of the path. Their r²SCAN+rVV10 barriers and other energies differed by a mean 0.018 eV (under 2%), and by at most 0.05 eV but for two reaction energies (0.13 and 0.28 eV), whose searches probably found different products. The other 2 weren't compared.", "In a random 44 steps with a whole barrier, a harder search from another seed moved that by a mean 0.04 eV (3%), and lowered no highest saddle by over 0.05 eV, but in two it found only a barrier 0.3 or 0.5 eV (5 or 48%) higher. Of eight with a partial or stray path, it lowered one by 1.05 eV (75% of those barriers' mean). Of 11 with no barrier, it gave a saddle in one. ", "Energies are electronic ones, extrapolated to no smearing, with no zero-point, thermal or entropy terms and no spin–orbit coupling. They hold for this slab and coverage, and the slab's size wasn't varied for this case.", "A lower adsorbed form may still lie nearby. "], "doubts": ["This is one patch of 1.2 nm² of one glass, whose sites differ from each other and from other patches'. Its top has tetrahedra that share an edge, which may be unusually reactive.", "Some of these results are doubtful; see the notes after them."], "reacting_bonds": {"mechanism_searched": "The reacting Si atom gains F, and the N atom from which it parts gains H. The proton goes by way of a neighbouring group of the surface, which takes it and gives up one of its own.", "site_and_mechanism": "by a relay", "bonds_to_form": ["Si62–F104", "N67–H105", "N68–H88"], "bonds_to_break": ["F104–H105", "N67–H88", "Si62–N68"]}, "outcome": "The path reached no stable product. The atoms had to be dragged into the product's bonding, and fell out of it when they were let go. Any saddle among the states only leads to an intermediate on the way. But a separate search did find a product that holds, to which no path is given. ", "values": [{"quantity": "barrier", "definition": "The path reached no stable product, so the barrier is unknown.", "eV": null}, {"quantity": "adsorption energy", "definition": "The energy of the adsorbed complex less that of the reactants apart. It's negative where the gas binds, before it reacts. Only places near the reacting sites were searched.", "eV": {"r²SCAN+rVV10": -0.73, "HSE06-D3(BJ)": -0.65, "rev-vdW-DF2": -0.66, "RPBE": -0.33}, "agreement": "The slab's 3 methods with dispersion agree on the sign, and span 0.08 eV, or 11% of r²SCAN+rVV10's value. RPBE, without dispersion, has the same sign as r²SCAN+rVV10.", "zero_point_term_to_add_eV": {"r²SCAN+rVV10": 0.07}}, {"quantity": "reaction energy to the lowest product found", "definition": "The same equation's energy, to the lowest product of a separate search over sites and conformers, which a learned potential proposed and DFT relaxed. No path to that product was calculated. Its route or site: by a relay. In it Si62 is bonded to F104, F103, N48, N54 and N56; N68 is bonded to H92, H87 and Si46; N91 is bonded to H93, H105 and Si61; H92 is bonded to N68; F104 is bonded to Si62; H105 is bonded to N91. The lowest product also has N54–Si62 formed, which its energy includes.", "eV": {"r²SCAN+rVV10": 1.04, "HSE06-D3(BJ)": 1.23, "rev-vdW-DF2": 1.08, "RPBE": 1.63}, "agreement": "The slab's 3 methods with dispersion agree on the sign, and span 0.19 eV, or 18% of r²SCAN+rVV10's value. RPBE, without dispersion, has the same sign as r²SCAN+rVV10."}], "notes": ["No rate is given, since the barrier or the vibrations that were calculated don't support one."], "states": {"about": "All of these are r²SCAN+rVV10's, unless a key names another method. An atom's number is its place in the cell, and a bonded neighbour is any atom within about 1.3 times the sum of the covalent radii, which at a saddle can be a mere contact. Energies count from the surface before the step, with any arriving gas far away. An imaginary wavenumber is from DFT's curvature along a direction that the optimiser's model gave, so its size is roughly a lower limit. Stiff vibrations are the harmonic ones above 1300 cm⁻¹, of the atoms around the reacting bonds alone. A slab's gap and edges are those of the whole thin slab at its k-points, surface states and underside included, so they aren't the material's own. Where a molecule has no bound empty level, its LUMO is a state of its box. The dipole is the whole cell's, and is positive where its positive end is on top. Bader's charges are from VASP's smooth valence density, in basins that critic2 found, and in tests lay up to 0.23 e from those of our DFT code (about 6% of Si's, and 10% of H's). ", "in_order": [{"state": "the surface before the step", "is": "a minimum", "lengths_Å": {"N68–H88": 3.11, "N67–H88": 1.02, "Si62–N68": 1.7}, "stiff_vibrations_per_cm": [3435, 3567], "bonded_neighbours_Å": {"Si62": "F103 1.61, N68 1.70, N56 1.78, N48 1.82", "N67": "H88 1.02, Si60 1.71, Si52 1.74", "N68": "H87 1.01, Si62 1.70, Si46 1.72", "H88": "N67 1.02"}, "bader_charges_e": {"Si62": 3.11, "N67": -2.03, "N68": -1.98, "H88": 0.5}, "gap_eV": {"r²SCAN+rVV10": 3.86, "HSE06-D3(BJ)": 4.58}, "band_edges_from_the_vacuum_eV": {"r²SCAN+rVV10": {"highest_filled": -4.75, "lowest_empty": -0.89}, "HSE06-D3(BJ)": {"highest_filled": -5.38, "lowest_empty": -0.8}}, "dipole_e_Å": 0.33, "angles_deg": {"Si62–N68–Si46": 111}}, {"state": "the arriving gas", "is": "a molecule of HF", "lengths_Å": {"F104–H105": 0.92}, "stiff_vibrations_per_cm": [4055], "bonded_neighbours_Å": {"F104": "H105 0.92", "H105": "F104 0.92"}, "bader_charges_e": {"F104": -0.77, "H105": 0.77}, "homo_lumo_gap_eV": {"r²SCAN+rVV10": 9.72, "HSE06-D3(BJ)": 10.73}}, {"state": "the adsorbed complex", "is": "a minimum off the path, the lowest that was found with the gas whole, which may lie at another site", "energy_eV": -0.73, "lengths_Å": {"F104–H105": 1.03, "H105–N91": 1.48, "F104–H87": 1.93}, "stiff_vibrations_per_cm": [2175, 3452, 3493], "bonded_neighbours_Å": {"H87": "N68 1.02", "N91": "H93 1.01, H92 1.02, Si61 1.77", "F104": "H105 1.03", "H105": "F104 1.03"}, "bader_charges_e": {"H87": 0.53, "N91": -1.64, "F104": -0.8, "H105": 0.69, "sum over the atoms from the gas": -0.11}, "gap_eV": {"r²SCAN+rVV10": 3.87, "HSE06-D3(BJ)": 4.69}, "dipole_e_Å": 0.03}, {"state": "the path's start", "is": "a minimum", "energy_eV": -2.22, "lengths_Å": {"Si62–F104": 1.61, "N67–H105": 1.02, "N68–H88": 2.12, "F104–H105": 2.6, "N67–H88": 1.05, "Si62–N68": 1.65}, "stiff_vibrations_per_cm": [1591, 2886, 2997, 3432], "bonded_neighbours_Å": {"Si62": "F103 1.61, F104 1.61, N68 1.65, N56 1.74", "N67": "H105 1.02, H88 1.05, Si60 1.84, Si52 1.84", "N68": "Si62 1.65, Si46 1.68", "H88": "N67 1.05", "F104": "Si62 1.61", "H105": "N67 1.02"}, "bader_charges_e": {"Si62": 3.18, "N67": -1.81, "N68": -2.21, "H88": 0.49, "F104": -0.86, "H105": 0.51, "sum over the atoms from the gas": -0.35}, "gap_eV": {"r²SCAN+rVV10": 4.23, "HSE06-D3(BJ)": 4.97}, "dipole_e_Å": 0.09, "other_bonds_since_the_reactants": "Si46–N48 and N55–H87 formed, and Si46–N55, N48–Si62 and N68–H87 parted"}, {"state": "the saddle", "is": "a saddle", "energy_eV": -1.92, "lengths_Å": {"Si62–F104": 1.6, "N67–H105": 1.02, "N68–H88": 1.46, "F104–H105": 2.63, "N67–H88": 1.31, "Si62–N68": 1.67}, "angles_deg": {"H105–F104–Si62": 91, "N68–Si62–F104": 107, "F104–H105–N67": 100, "H88–N67–H105": 100, "N67–H88–N68": 164, "Si62–N68–H88": 87}, "imaginary_wavenumber_per_cm": 1338, "stiff_vibrations_per_cm": [1477, 1614, 3103, 3414], "bonded_neighbours_Å": {"Si62": "F103 1.60, F104 1.60, N68 1.67, N56 1.71", "N67": "H105 1.02, H88 1.31, Si60 1.80, Si52 1.83", "N68": "Si62 1.67, Si46 1.71", "H88": "N67 1.31", "F104": "Si62 1.60", "H105": "N67 1.02"}, "bader_charges_e": {"Si62": 3.19, "N67": -1.86, "N68": -2.11, "H88": 0.45, "F104": -0.86, "H105": 0.49, "sum over the atoms from the gas": -0.37}, "gap_eV": {"r²SCAN+rVV10": 4.3, "HSE06-D3(BJ)": 5.0}, "dipole_e_Å": 0.13, "other_bonds_since_the_reactants": "Si46–N48 and N55–H87 formed, and Si46–N55, N48–Si62 and N68–H87 parted"}, {"state": "intermediate 1", "is": "a minimum", "energy_eV": -2.94, "lengths_Å": {"Si62–F104": 1.6, "N67–H105": 1.02, "N68–H88": 1.02, "F104–H105": 2.47, "N67–H88": 2.97, "Si62–N68": 1.7}, "stiff_vibrations_per_cm": [3394, 3447, 3499], "bonded_neighbours_Å": {"Si62": "F104 1.60, F103 1.60, N56 1.69, N68 1.70", "N67": "H105 1.02, Si60 1.74, Si52 1.74", "N68": "H88 1.02, Si62 1.70, Si46 1.72", "H88": "N68 1.02", "F104": "Si62 1.60", "H105": "N67 1.02"}, "bader_charges_e": {"Si62": 3.2, "N67": -2.01, "N68": -2.03, "H88": 0.49, "F104": -0.86, "H105": 0.49, "sum over the atoms from the gas": -0.37}, "gap_eV": {"r²SCAN+rVV10": 4.15, "HSE06-D3(BJ)": 4.8}, "dipole_e_Å": 0.27, "other_bonds_since_the_reactants": "Si46–N48 and N55–H87 formed, and Si46–N55, N48–Si62 and N68–H87 parted"}, {"state": "the path's end", "is": "no minimum, but the point to which the atoms were dragged", "energy_eV": -0.72, "lengths_Å": {"Si62–F104": 1.58, "N67–H105": 1.01, "N68–H88": 1.01, "F104–H105": 2.6, "N67–H88": 2.89, "Si62–N68": 2.38}, "other_bonds_since_the_reactants": "Si46–N48 and N55–H87 formed, and Si46–N55, N48–Si62 and N68–H87 parted"}]}, "structures": {"about": "Positions in Å of the reacting groups and the atoms that hold them, with the vacuum along +z. The minima and saddles are r²SCAN+rVV10's. The slab is periodic in its plane, so two bonded atoms may be printed a cell apart.", "the path's start": "Si46 7.68 0.39 11.31; Si52 4.15 -2.99 11.60; N56 4.53 1.11 12.35; Si60 3.52 -0.21 12.29; Si62 5.89 1.01 13.42; N67 4.60 -1.62 12.75; N68 7.17 0.11 12.89; H88 5.59 -1.28 12.72; F103 6.13 2.52 13.90; F104 5.30 0.33 14.76; H105 4.47 -1.90 13.72", "the saddle": "Si46 7.65 0.37 11.30; Si52 4.19 -2.94 11.62; N56 4.50 1.16 12.36; Si60 3.55 -0.21 12.28; Si62 5.83 1.07 13.42; N67 4.72 -1.53 12.67; N68 6.98 0.01 12.84; H88 5.89 -0.95 12.66; F103 6.22 2.57 13.82; F104 5.29 0.48 14.81; H105 4.67 -1.81 13.66"}, "notes_on_the_results": {"doubts": ["By the path's start, Si46–N55, N48–Si62 and N68–H87 parted too. The equation doesn't show that, and the energies include it.", "One of the potential's lowest adsorbed complexes reacted as DFT relaxed it, by this step or another, so there may be a way with no barrier.", "By the path's start Si62 has already moved by over 1 Å, with Si46–N48 formed, and Si46–N55 and N48–Si62 parted. No saddle was located for that, and one may lie higher."]}, "run_times": ["r²SCAN+rVV10 relaxation in VASP, with the learned potential PET-MAD choosing the steps (103 atoms): 428 s on 16 vCPUs (AMD EPYC).", "r²SCAN+rVV10 single point in VASP, after a rough start in RPBE, 15 runs (103 to 105 atoms): 136 to 255 s each on 32 vCPUs (AMD EPYC, Intel Xeon).", "search for the lowest product with the learned potential PET-MAD and D3(BJ), 2 runs (105 atoms): 496 to 783 s each on 16 vCPUs (AMD EPYC).", "search for the step's paths with the learned potential PET-MAD and D3(BJ) (105 atoms): 14,668 s on 16 vCPUs (AMD EPYC).", "starts for a second search with the learned potential PET-MAD and D3(BJ) (105 atoms): 605 s on 8 vCPUs (AMD EPYC).", "searches for saddles and their ends with a learned potential, and not DFT (105 atoms): 140 s on one shared H100.", "r²SCAN+rVV10 relaxation in VASP, with the learned potential PET-MAD choosing the steps, 10 runs (103 to 105 atoms): 193 to 1,263 s each on 32 vCPUs (AMD EPYC, Intel Xeon).", "r²SCAN+rVV10 relaxation of a molecule in VASP, with the learned potential PET-MAD choosing the steps (2 atoms): 112 s on 8 vCPUs (AMD EPYC).", "r²SCAN+rVV10 single point of a molecule in VASP, after a rough start in RPBE (2 atoms): 94 s on 8 vCPUs (AMD EPYC).", "r²SCAN+rVV10 search for saddles and their ends in VASP, with the learned potential PET-MAD choosing the steps (105 atoms): 4,193 s on 32 vCPUs (AMD EPYC).", "first guesses at the step's saddles with the learned potential PET-MAD and D3(BJ) (105 atoms): 419 s on 16 vCPUs (AMD EPYC).", "relaxations with a learned potential, and not DFT (105 atoms): 40 s on one shared H100.", "checks of the proposed structures with the learned potential PET-MAD and D3(BJ) (105 atoms): 41 s on 8 vCPUs (AMD EPYC).", "rev-vdW-DF2 single point in VASP, after a rough start in RPBE, 6 runs (103 to 105 atoms): 50 to 168 s each on 16 vCPUs (AMD EPYC, Intel Xeon).", "RPBE single point in VASP, after a rough start in RPBE, 6 runs (103 to 105 atoms): 91 to 144 s each on 16 vCPUs (AMD EPYC, Intel Xeon).", "HSE06-D3(BJ) single point in VASP, after a rough start in RPBE, 6 runs (103 to 105 atoms): 140 to 258 s each on 32 vCPUs (AMD EPYC, Intel Xeon).", "rev-vdW-DF2 single point of a molecule in VASP, after a rough start in RPBE (2 atoms): 34 s on 8 vCPUs (AMD EPYC).", "RPBE single point of a molecule in VASP, after a rough start in RPBE (2 atoms): 20 s on 8 vCPUs (AMD EPYC).", "HSE06-D3(BJ) single point of a molecule in VASP, after a rough start in RPBE (2 atoms): 30 s on 8 vCPUs (AMD EPYC).", "r²SCAN+rVV10 force constants by finite differences in VASP (2 atoms): 263 s on 8 vCPUs (AMD EPYC).", "r²SCAN+rVV10 force constants by finite differences in VASP, 5 runs (103 to 105 atoms): 2,666 to 3,999 s each on 32 vCPUs (AMD EPYC, Intel Xeon).", "search for adsorbed complexes with the learned potential PET-MAD and D3(BJ) (105 atoms): 763 s on 16 vCPUs (AMD EPYC)."]}